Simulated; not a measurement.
{"property": "core-level binding energies and their shifts (XPS)", "surface": "4H-SiC(0001), with one OH on each top Si atom", "species": "AlCl3 (aluminium trichloride), adsorbed whole. Its Al is bonded to 3 O of the surface. It accepts 3 hydrogen bonds.", "structure_from": "r²SCAN+rVV10 in our DFT code relaxed it, after a search with a learned potential. It's the lowest structure found in which the adsorbate stays whole, and its reactions, which may lead lower, weren't searched for. In that functional it lies at -1.77 eV from the clean slab and the free adsorbate.", "series": ["Core levels after adsorption of the methylaluminium chlorides on 4H-SiC(0001), with one OH on each top Si atom, changing the number of Cl", "Core levels after adsorption of compounds of Al on 4H-SiC(0001), with one OH on each top Si atom, changing the ligands", "Core levels after adsorption of AlCl3 on hydroxylated (0001) faces of semiconductors, changing the compound"], "slab": "The slab was cut from the bulk crystal, with 4 bilayers and an H-capped back. The lowest bilayer and its H are held. The best arrangements from annealing with the learned potential PET-MAD-S were at most 0.01 eV lower in DFT. Here its cell has 48 C, 48 Si, 24 H, 12 O, Al and 3 Cl in all, on 0.98 nm², which makes 1.02 of the added species per nm². The full, ordered layer is an idealised ending. It ends on a hexagonally stacked bilayer, which is one of this polytype's two sorts of terrace.", "definition": "A binding energy is the energy that takes one electron out of that atom's core shell, with the other electrons relaxed and the nuclei held, as in the main line of an X-ray photoelectron spectrum (XPS). It counts from the clean face's vacuum level, with the substrate's own lines held where they are on the clean face, as spectra are aligned in practice. A measured spectrum counts from the sample's Fermi level, and so lies several eV lower, so it's the distances between the lines here, the substrate's included, that compare with one. A shift is this line less the other, so that a positive one is a higher binding energy. Its initial-state part is the change in the depth of the shell's Kohn–Sham level without a hole, and its final-state part is the rest, which is negative where the hole is better screened. Satellites, multiplets and vibrations are left out.", "method": "Plane-wave PAW DFT in VASP 6.6.1, in r²SCAN, HSE06 and PBEsol, all on that one structure, with a cutoff of 450 eV, real-space projectors, Gaussian smearing of 0.05 eV, the Γ point, and the Coulomb kernel cut off across the vacuum. The PAW files are C, Si_GW, H, O, Al_GW and Cl_GW. Each energy is the difference of two self-consistent total energies, with and without the hole (ΔSCF). The hole is spherical and has no spin, and the rest of the core is frozen. The runs have no spin. The electron leaves the slab. Our own classical correction turns the thin slab, with a hole in every cell, into a thick solid with one hole. It treats the hole as a charge in a layered dielectric (after Komsa and Pasquarello, Phys. Rev. Lett. 110, 095505, 2013), whose permittivity is the slab's own answer to a field in r²SCAN. With a hole the bands' fillings are held, with few or no empty bands, so VASP's warnings of too few bands and of their order are expected. The energy is minimised until a step gains under 3 meV, or for at most 16 steps (twice, if those still gain over 30), in PBEsol from the ground state's orbitals, and then in each other functional from the last one's. That aims at the state which grows out of the ground state, though where the hole pulls an empty level down, electrons can drift into it. Charges are Bader's, from critic2, and count the hole's own. They're only a rough guide to a shift, since a hole makes its atom's basin swell, and the border between two atoms of one element moves easily. So a species' gain of Bader electrons overstates what the hole draws from the slab, most of all where its atom is bonded to the surface. A bond here is a distance within about 0.4 Å of the sum of two covalent radii.", "scale": "The calculation gives only differences, so each functional is made to match one measured line of each element, which no shift depends on: Al 2p3/2 at 72.7 eV from the Fermi level in aluminium (as given by Preobrajenski et al., 2021), with HSE06 made to match r²SCAN on AlCl3 gas instead; Cl 2p3/2 at 207.39 eV in HCl gas (as given by Beach, 1985); O 1s at 539.9 eV in H2O gas (as given by Ozaki et al., 2016); C 1s at 290.84 eV in CH4 gas (as given by Wang and Chong, 2025); Si 2p3/2 at 107.1 eV in SiH4 gas (our estimate from the 107.3 eV that Ozaki et al., 2016 give for Si 2p, which we take for the doublet's centre). ", "known_errors": "Our lab check was on bare and ended faces of Si, Ge, diamond and SiC, small organic molecules on Si and Ge, and bare III–V faces. r²SCAN missed 31 measured shifts between two lines of one element in one sample by 0.12 eV on average, or 25% of their mean size (HSE06 by 0.12 eV and PBEsol by 0.14 eV), and by 0.6 at most, and had the right sign in 24 of the 25 of 0.2 eV or more. It missed 6 distances between lines of unlike elements by 0.17 eV on average, or 0.06% (HSE06 by 0.16 eV and PBEsol by 0.24 eV), and by 0.3 at most. In a change of those from one species or surface to another it missed by 0.23 eV, or 25% of the changes' mean size. That met our own marks. It had no case like this one, with such a species on this sort of substrate, so these values' errors may be larger. The scale of Al is set in a metallic crystal, and carries over to other materials less well. On such scales r²SCAN's binding energies of gases were off from measurements by -0.1 to +0.1 eV for Sn, -1.2 to -0.3 eV for Ti, -1.1 to -0.3 eV for Cr, +0.3 to +0.4 eV for Fe and +0.2 to +0.9 eV for Co (at most 0.3%), and no other element was tested. A distance between such a line and another element's has that error too, and shifts between like compounds should be surer. On the molecules by which we chose the PAW files, r²SCAN's shifts differed on average from those of all-electron PySCF, whose whole core relaxes, by 0.15 eV for Al (6%; 6 molecules; 0.09 eV in the final-state part alone), 0.09 eV for Cl (3%; 7 molecules; 0.03 eV in the final-state part alone), 0.03 eV for O (2%; 8 molecules; 0.05 eV in the final-state part alone), 0.05 eV for C (1%; 10 molecules; 0.03 eV in the final-state part alone) and 0.18 eV for Si (7%; 6 molecules; 0.11 eV in the final-state part alone). In tests on a few insulators and semiconductors, a line moved by 0.03 eV on average and 0.16 at most with the holes twice as far apart, at the same coverage (21 holes, in PBEsol); by 0.03 eV on average and 0.10 at most with a thicker slab (9 holes, in PBEsol); by 0.01 eV on average and 0.08 at most with a finer k-mesh (15 holes, in PBEsol); by 0.03 eV on average and 0.13 at most with a cutoff of 600 eV and exact projectors (9 holes, in r²SCAN). Between our thin slabs of one compound, the distance of the substrate's own lines from each other varies by up to about 0.4 eV (0.7 in SrTiO₃). No shift of a surface species from a free molecule was checked against measurements, and such a one also has the error of the face's vacuum level. The lines are for this coverage, and include the field of the species in the other cells. In three PBEsol tests outside metals, a quarter of the coverage moved a line by 0.14 to 0.37 eV, or 14 to 27% of the species' change to the vacuum level. A line also depends on its structure: bonds 0.02 Å shorter moved one molecule's Hf 4f by 0.22 eV.", "substrate": {"about": "Its own lines are of a hole on one atom near the clean slab's middle, which is only 6 Å under its outermost atoms, moved by their initial-state shifts to the mean of that element's atoms there.", "binding_energy_eV": {"Si 2p3/2": {"r²SCAN": 105.33, "HSE06": 105.47, "PBEsol": 105.29}, "C 1s": {"r²SCAN": 287.65, "HSE06": 287.85, "PBEsol": 287.87}}, "electronic_permittivity_in_the_slab's_middle_in_r²SCAN": 6.6, "change_of_the_vacuum_level_from_the_clean_face's_in_r²SCAN_eV": 1.79}, "lines": [{"line": "Al 2p3/2", "atom": "Al1", "which_is": "Al in AlCl3, bonded to 3 Cl, and to 3 O of the surface", "atoms_like_it_with_itself": 1, "bond_lengths_ang": {"Cl": [2.22, 2.23, 2.23], "surface O": [2.04, 2.04, 2.05]}, "height_over_the_clean_face's_outermost_heavy_atom_ang": 1.3, "binding_energy_eV": {"r²SCAN": 79.8, "HSE06": 79.75, "PBEsol": 79.49}, "shifts": [{"from": "free AlCl3's Al bonded to 3 Cl", "eV": {"r²SCAN": -2.84, "HSE06": -2.89, "PBEsol": -2.92}, "initial-state_part_in_r²SCAN_eV": -1.45, "final-state_part_in_r²SCAN_eV": -1.39}], "in_r²SCAN": {"bader_charge_without_and_with_the_hole_e": [2.47, 2.7], "species'_gain_of_bader_electrons_with_the_hole": 0.26, "correction_for_the_hole's_images_already_included_eV": 3.71}}, {"line": "Cl 2p3/2", "atom": "Cl2", "which_is": "Cl in AlCl3, bonded to Al", "atoms_like_it_with_itself": 3, "bond_lengths_ang": {"Al": [2.23]}, "hydrogen_bonds": ["accepted from O, 2.01 Å from the H"], "height_over_the_clean_face's_outermost_heavy_atom_ang": 2.3, "binding_energy_eV": {"r²SCAN": 202.81, "HSE06": 202.78, "PBEsol": 202.89}, "shifts": [{"from": "free AlCl3's Cl bonded to Al", "eV": {"r²SCAN": -3.62, "HSE06": -3.65, "PBEsol": -3.55}, "initial-state_part_in_r²SCAN_eV": -2.24, "final-state_part_in_r²SCAN_eV": -1.38}], "in_r²SCAN": {"bader_charge_without_and_with_the_hole_e": [-0.78, 0.02], "species'_gain_of_bader_electrons_with_the_hole": 0.14, "range_of_the_like_atoms'_initial-state_shifts_from_this_one_eV": [-0.09, 0.02], "correction_for_the_hole's_images_already_included_eV": 3.83}}, {"line": "O 1s", "atom": "O3", "which_is": "surface O bonded to H and Si, and to Al of the species", "atoms_like_it_with_itself": 3, "bond_lengths_ang": {"H": [0.98], "Si": [1.69], "species Al": [2.04]}, "height_over_the_clean_face's_outermost_heavy_atom_ang": 0.0, "binding_energy_eV": {"r²SCAN": 537.76, "HSE06": 537.73, "PBEsol": 537.65}, "in_r²SCAN": {"bader_charge_without_and_with_the_hole_e": [-1.55, -1.01], "correction_for_the_hole's_images_already_included_eV": 3.4}}], "agreement_of_the_functionals": {"shifts_whose_sign_they_agree_on": 2, "shifts_whose_sign_they_disagree_on": 0, "their_mean_span": "0.09 eV, or 3% of the shifts' mean size"}, "clean_face's_top_atoms'_binding_energies_in_r²SCAN_eV": ["O bonded to H and Si, 0.0 Å deep: 536.83"], "structure": {"about": "In Å, with z along the outward normal. The atoms with lines are numbered, and the rest of the species and the slab's nearest atoms follow.", "cell_ang": [[10.652, 0.0, 0.0], [-5.326, 9.225, 0.0], [0.0, 0.0, 24.0]], "atoms": ["Al1 0.00 0.00 0.00", "Cl2 -0.96 -1.71 1.06", "O3 0.81 -1.35 -1.31", "Cl 1.96 -0.01 1.06", "Cl -0.99 1.66 1.09", "H 1.38 -1.96 -0.81", "Si 0.88 -1.52 -2.99", "H -1.59 -2.64 -0.60", "H 3.12 0.02 -0.60", "O -1.58 0.02 -1.30", "O 0.80 1.37 -1.30", "H -1.54 2.73 -0.58", "H -2.39 0.19 -0.78", "H 1.27 2.05 -0.78", "C -0.01 0.01 -3.57", "C 2.65 -1.52 -3.54", "C -0.01 -3.05 -3.55", "O -1.81 -3.31 -1.30", "O 3.82 0.01 -1.30", "O -1.85 3.33 -1.29", "H 0.09 -4.30 -0.83", "O 3.42 -2.99 -1.28", "O 0.92 -4.48 -1.27", "Si 0.88 1.54 -2.98", "Si -1.78 0.01 -2.98", "Si 3.57 0.01 -2.92", "Si -1.79 -3.08 -2.92"]}, "run_times": ["the ground state of a slab in VASP, in PBEsol and then r²SCAN and then HSE06, with its answer to a field (136 atoms): 1,155 s on 16 vCPUs (AMD EPYC).", "a core hole of a slab in VASP, in PBEsol and then r²SCAN and then HSE06, 3 runs (136 atoms): 559 to 768 s each on 16 vCPUs (AMD EPYC)."]}